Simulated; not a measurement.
{"formula": "EuHg2", "space_group": "P6/mmm", "property": "magnetic ground state among collinear orders", "method": {"name": "r²SCAN", "program": "dft", "known_error": "On compounds whose moments are Eu's in our tests, it told rightly whether a magnet has a net moment or is an antiferromagnet in 40 of 65, gave a net moment to 25 of the 51 antiferromagnets, and gave moments to all 6 that have no magnetic order. Its competing phases and elements may have used one too. Put on one zero, their energies agreed within 0.13 meV per atom in nine of ten, but about one magnetic run in fifty ended in another state."}, "notes": ["The moments are spins alone, and a site's is that within a sphere whose radius is about 0.4 of its atom's shortest bond.", "The values with spin–orbit coupling rest on a further run, with no atom moved and the spins started along c. All the others leave it out.", "r²SCAN puts Eu's filled 4f levels too high, which narrows the gap of a compound of divalent Eu or closes it, and its volume can be 5% too small.", "r²SCAN can choose the wrong magnetic order in a metal."], "caution": "Some of these results are doubtful; see the notes after them.", "structure": {"cell": {"a": 4.997, "c": 3.7}, "sites": [["Eu", "1a", 0, 0, 0], ["Hg", "2d", "1/3", "2/3", 0.5]], "relaxed_in": "r²SCAN", "starting_structure": "a measured one from the Crystallography Open Database"}, "values": {"magnetic_order": "antiferromagnetic", "kind_of_order_is_decided_in_this_method": true, "net_moment_μB_per_formula_unit": 0.0, "site_moments_μB": {"Eu": [6.91, -6.91]}, "with_spin_orbit": {"sizes_of_spin_moments_μB": {"Eu": 6.86}}, "without_it_on_the_same_k_points": {"sizes_of_spin_moments_μB": {"Eu": 6.91}}, "list_of_orders": [{"order": "the ground state's order (spins opposed in all of the Eu–Eu pairs at 3.73 Å and 2/3 at 4.99 Å)", "energy_meV_per_magnetic_atom": -9.0}, {"order": "spins opposed in half of the Eu–Eu pairs at 3.73 Å and 2/3 at 4.99 Å", "energy_meV_per_magnetic_atom": -6.1}, {"order": "spins opposed in none of the Eu–Eu pairs at 3.73 Å and 2/3 at 4.99 Å", "energy_meV_per_magnetic_atom": -6.0}, {"order": "parallel spins", "energy_meV_per_magnetic_atom": 0}]}, "ground_state": {"method": "r²SCAN", "program": "dft", "energy_above_hull_meV_per_atom": 0}, "notes_on_the_results": {"notes": ["By their coarse meshes of k-points, the list's energies can be several meV off.", "Spins are opposed in all of the Eu–Eu pairs at 3.70 Å and in 2/3 at 5.00 Å. The spins form alternating (101) layers, 2.8 Å apart.", "This is the lowest state found from six collinear starts. The list's distances and energies, per Eu, are from rougher runs with fewer k-points, on the structure relaxed from parallel spins. With the two compared states relaxed and with the full k-points, this state lies 4.7 meV per Eu below parallel spins. The list leaves out further states, from +2.9 up.", "By our own fit to the orders' energies, the couplings compete. So a non-collinear order, which this search leaves out, is likely to be lower.", "Spin–orbit coupling takes the ground state's density of states at the Fermi level from 0.71 to 1.00 per eV per atom. So large a change may come from a sharp peak, and is then unreliable."]}}